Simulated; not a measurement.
{"formula": "MgMoF6", "space_group": "C2/m", "property": "altermagnetism and spin splitting", "method": {"name": "r²SCAN+U+rVV10 (U = 2.7 eV on Mo)", "program": "dft", "known_error": "Its classing of a given order agreed with a second analysis for all 137 antiferromagnets in our tests, so it is as sure as the calculated order and structure."}, "notes": ["The remaining notes are on the crystal's structure and ground state.", "r²SCAN+U+rVV10 can choose the wrong magnetic order, or give one to a crystal that really has none."], "caution": "The crystal's structure or ground state is in some doubt; see the notes after the results.", "structure": {"cell": {"a": 5.009, "b": 8.136, "c": 5.009, "beta": 102.42}, "sites": [["Mg", "2a", 0, 0, 0], ["Mo", "2d", 0, 0.5, 0.5], ["F", "4i", 0.2526, 0, 0.7493], ["F", "8j", 0.2489, 0.3492, 0.7474]], "relaxed_in": "r²SCAN+U+rVV10 (U = 2.7 eV on Mo)", "starting_structure": "a calculated one from the Alexandria database"}, "values": {"is_altermagnet": false, "largest_spin_moment_within_a_sphere_μB": 1.1}, "ground_state": {"method": "r²SCAN+U+rVV10", "program": "dft", "energy_above_hull_meV_per_atom": 59, "magnetic_order": "antiferromagnetic"}, "notes_on_the_results": {"notes": ["In the calculated order, spins are opposed in all of the Mo–Mo pairs at 4.78 Å and in half at 5.01 Å. The real crystal's pattern can be another.", "It isn't an altermagnet, since a translation takes one spin's atoms to the other's, which makes the two spins' bands the same at every k-point. None of the orders that were searched is one.", "The remaining notes are on the crystal's structure and ground state.", "The crystal lies 59 meV per atom above another structure of this formula, one from the Materials Project in space group R-3.", "The gap in r²SCAN+U+rVV10 may be too narrow, but a U on Mo or W can also open a gap in a crystal that is really a metal."]}}